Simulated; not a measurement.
{"subject": "AlN with Pb on 2.78% of the Al sites (1.3×10²¹ cm⁻³)", "series": ["Dopants on 2.78% of the Al sites of AlN (1.3×10²¹ cm⁻³)", "Pb on Al in AlN"], "host": {"name": "AlN", "space_group": "P6_3mc", "conventional_vectors_ang": {"a": [3.107, 0.0, 0.0], "b": [-1.554, 2.691, 0.0], "c": [0.0, 0.0, 4.979]}, "about": "Its lattice was relaxed beforehand in our DFT code, with r²SCAN.", "conduction_edge_at": "Γ", "valence_edge_at": "Γ"}, "cell": {"about": "One neutral dopant in a periodic cell with the undoped lattice, so the dopants form an ordered array, all of them substitutional, with no pairs, clusters or compensating defects. It doesn't show whether so much can be dissolved, or how much of it would be active in a real sample. In particular, one neutral dopant can't form a negative DX centre by taking another's electron.", "formula": "Al35N36Pb", "nearest_dopants_apart_ang": 9.3, "vectors_ang": [[4.661, -8.072, 0.0], [-9.321, 0.0, 0.0], [0.0, 0.0, -9.958]]}, "structure": {"method": "r²SCAN in VASP 6.6.1 (our patched build), on a k-mesh of 3×3×3, through Γ, with our own optimiser. PBEsol first relaxed 6 starts with no symmetry in a cell of 72 atoms: the dopant on its site, with its neighbours moved out or in, with a bond broken in either of two ways, and shaken. r²SCAN then relaxed the lowest few there, each with the symmetry that it nearly had, and the best once more with no symmetry and a bond stretched. A form with less symmetry is taken only if it's lower by about 0.03 eV. In r²SCAN, a dopant whose valence differs from the replaced atom's began with a moment, and unless one is given lost it, or was lower without it. A hybrid's own relaxation, which wasn't run, might trap a carrier that this leaves free.", "site": "Al site, beside 4 N", "point_group": "3m", "keeps_the_site's_symmetry": true, "dopant's_move_ang": 0.06, "bonds_ang": ["N 2.199", "N 2.199", "N 2.199", "N 2.292"], "moment_bohr_magnetons": 1.0, "the_replaced_atom's_bonds_ang": ["N 1.888", "N 1.888", "N 1.888", "N 1.900"], "atoms_near_the_dopant_ang": ["Pb 0.000 0.000 0.000", "N 1.780 -1.027 -0.783", "N -1.780 -1.027 -0.783", "N 0.000 2.055 -0.783", "N 0.000 0.000 2.292", "Al 1.593 -0.920 2.537", "Al -1.593 -0.920 2.537", "Al 0.000 1.839 2.537", "N 0.000 0.000 -3.135", "Al -3.146 -0.007 -0.065", "Al 3.146 -0.007 -0.065", "Al 1.579 -2.721 -0.065", "Al -1.579 -2.721 -0.065", "Al -1.567 2.728 -0.065", "Al 1.567 2.728 -0.065", "Al 1.587 -0.916 -2.636", "Al -1.587 -0.916 -2.636", "Al 0.000 1.833 -2.636", "N -3.097 -0.007 1.840", "N 3.097 -0.007 1.840", "N 1.554 -2.678 1.840", "N -1.554 -2.678 1.840", "N -1.543 2.685 1.840", "N 1.543 2.685 1.840", "N 0.000 -3.584 -0.645", "N -3.104 1.792 -0.645", "N 3.104 1.792 -0.645"]}, "lattice_strain": {"method": "r²SCAN in VASP 6.6.1 (our patched build): the doped cell's stress, less the undoped cell's and corrected for the plane waves' cutoff and the forces left on its atoms, over the host's stiffness. This is the strain that would free the cell, to first order, averaged over the dopant's orientations. It includes the free carriers' own effect. The bands below are at the undoped lattice, and the gap's further change is the undoped host's under this strain, in r²SCAN.", "known_error": "Against measured lattices, for 17 dopants in Si, Ge, diamond, GaAs, GaSb and two oxides, the median error in the strain over the dopants' density was 0.25 Å³, or 9%, with every sign right, which passed our check. In those oxides, Nb's in SrTiO₃ was 1% too large, and Sn's in In₂O₃ 37% too small. It has no layered host.", "mean_linear_strain_percent": 0.656, "by_axis_percent": {"across c": 0.559, "along c": 0.85}, "linear_strain_over_the_dopants'_density_ang3": 4.91, "gap's_further_change_eV": -0.165}, "bands": {"method": "Each method is a self-consistent run in VASP 6.6.1 (our patched build) on the structure above, with a Gaussian smearing of 0.08 eV and no spin–orbit coupling. Our own script unfolds its orbitals by projecting them on the host's Bloch states. A doped cell's band edge is where most of the weight of the host's edge state has gone, so the dopant's own states may lie in the gap beyond it. Where the dopant splits degenerate states, an edge or valley is the mean of those that fold onto one k-point of the cell. Changes are from the same cell with no dopant, and an edge's own shift is against the mean potential at the cores of the host's atoms beyond the dopant's neighbours. A share on an atom is that of the weight within all the atoms' spheres. Carriers count as free where over half of their orbital (or 35%, if that gives a whole number of them) lies on the host's few states nearest the edge, or nearly all on its nearest dozen, and the edge itself holds some. Two filled orbitals that share one such state evenly count as one. The plane waves reach 430 eV, with the PAW files Al_GW, N_GW and Pb_d_GW. HSE06 takes Pb_d for the dopant. Levels are from the doped cell's valence edge, and their ranges are over the k-points that were run. The dopant's own are the states with over a quarter of their weight on it, within the energies that were looked at. For these levels, an edge that isn't well defined is taken as the undoped cell's, aligned by the potential at the cores, or, in a cell with no free carriers or partly filled band, as its lowest empty level, if that is higher.", "known_error": "Which of a dopant's carriers are bound, and its own levels, weren't checked against measurements, and one dopant in a cell can't be a mixture of charge states. Mo on 6.25% of In₂O₃'s In sites has no free electrons here in HSE06, though measured Mo-doped films have 2 to 5×10²⁰ cm⁻³. In our tests on F in ZnO and Al in Si, a cutoff of 620 eV with finer grids moved the meta-GGAs' change of gap, Fermi level and mass by at most 1%. For Al in 54 atoms of Si, a finer k-mesh moved HSE06's by 3%, 1% and under 1%. The array's shape matters. For 147 dopants in two shapes of cell, scaled to one concentration, r²SCAN's change of gap differed by a median of 0.012 eV (28% of it), and for one in ten by over 0.04 eV, or more than its own size.", "HSE06, a screened hybrid": {"k_mesh": "2×2×2, shifted off Γ", "spin": "It was started with a moment, and the array's moments are all parallel. An edge's level is the two spins' mean.", "outcome": "It gives no free carriers.", "moment_bohr_magnetons": {"cell": 1.0, "in_the_dopant's_sphere": 0.16, "in_its_neighbours'": 0.57}, "undoped_gap_eV": 5.582, "conduction_edge": {"note": "It isn't well defined, since the dopant spreads its weight over levels that lie well apart.", "split_in_the_minority_spin_between": [{"shift_eV": -1.476, "weight_percent": 27}, {"shift_eV": 0.26, "weight_percent": 71}]}, "valence_edge": {"shift_eV": 0.0, "weight_kept_percent": 80, "on_the_dopant_percent": 1.9, "split_in_the_minority_spin_between": [{"shift_eV": -0.475, "weight_percent": 15}, {"shift_eV": 0.048, "weight_percent": 80}], "minority_spin_over_majority_eV": 0.095}, "gap_between_the_cell's_filled_and_empty_bands_at_the_k_points_run_eV": 1.123, "impurity_bands_in_the_gap": [{"spin": "majority", "mean_eV": 2.91, "range_eV": [2.73, 2.98], "filled_percent": 100, "on_the_dopant_percent": 29, "on_its_neighbours_percent": 58, "can_hold_electrons": 1}, {"spin": "minority", "mean_eV": 4.31, "range_eV": [4.11, 4.39], "filled_percent": 0, "on_the_dopant_percent": 29, "on_its_neighbours_percent": 56, "can_hold_electrons": 1}], "dopant's_own_levels": [{"shell": "s", "spin": "majority", "range_at_its_few_k_points_eV": [2.75, 2.97], "on_the_dopant_percent": 29}, {"shell": "s", "spin": "minority", "range_at_its_few_k_points_eV": [4.13, 4.37], "on_the_dopant_percent": 29}, {"shell": "p", "spin": "majority", "range_at_its_few_k_points_eV": [6.14, 6.36], "on_the_dopant_percent": 32}], "energies_looked_at_eV": [-1.1, 9.1], "notes": ["Its k-mesh is too coarse to give a wide band's mean level or filling, and may part one such band into several entries."]}, "r²SCAN, a meta-GGA": {"k_mesh": "6×6×6, shifted off Γ", "spin": "It was started with a moment, and the array's moments are all parallel. An edge's level is the two spins' mean.", "outcome": "It gives no free carriers.", "moment_bohr_magnetons": {"cell": 1.0, "in_the_dopant's_sphere": 0.23, "in_its_neighbours'": 0.58}, "undoped_gap_eV": 4.882, "conduction_edge": {"note": "It isn't well defined, since the dopant spreads its weight over levels that lie well apart.", "split_in_the_minority_spin_between": [{"shift_eV": -1.622, "weight_percent": 24}, {"shift_eV": 0.242, "weight_percent": 74}]}, "valence_edge": {"shift_eV": -0.005, "weight_kept_percent": 85, "on_the_dopant_percent": 1.6, "split_in_the_minority_spin_between": [{"shift_eV": -0.513, "weight_percent": 10}, {"shift_eV": 0.026, "weight_percent": 85}], "minority_spin_over_majority_eV": 0.062}, "gap_between_the_cell's_filled_and_empty_bands_at_the_k_points_run_eV": 0.504, "impurity_bands_in_the_gap": [{"spin": "majority", "mean_eV": 2.68, "range_eV": [2.49, 2.76], "filled_percent": 100, "on_the_dopant_percent": 34, "on_its_neighbours_percent": 54, "can_hold_electrons": 1}, {"spin": "minority", "mean_eV": 3.46, "range_eV": [3.27, 3.56], "filled_percent": 0, "on_the_dopant_percent": 34, "on_its_neighbours_percent": 53, "can_hold_electrons": 1}], "dopant's_own_levels": [{"shell": "s", "lies": "in the gap", "spin": "majority", "mean_eV": 2.67, "range_eV": [2.5, 2.76], "filled_percent": 100, "on_the_dopant_percent": 34}, {"shell": "s", "lies": "in the gap", "spin": "minority", "mean_eV": 3.46, "range_eV": [3.27, 3.56], "filled_percent": 0, "on_the_dopant_percent": 34}, {"shell": "p", "lies": "in the conduction band", "spin": "majority", "mean_eV": 5.5, "range_eV": [5.27, 5.71], "filled_percent": 0, "on_the_dopant_percent": 30}], "energies_looked_at_eV": [-1.2, 8.4]}, "TASK, a meta-GGA made for band gaps": {"k_mesh": "6×6×6, shifted off Γ", "spin": "It was started with a moment, and the array's moments are all parallel. An edge's level is the two spins' mean.", "outcome": "It gives no free carriers.", "moment_bohr_magnetons": {"cell": 1.0, "in_the_dopant's_sphere": 0.25, "in_its_neighbours'": 0.61}, "undoped_gap_eV": 5.876, "conduction_edge": {"note": "It isn't well defined, since the dopant spreads its weight over levels that lie well apart.", "split_in_the_minority_spin_between": [{"shift_eV": -2.386, "weight_percent": 18}, {"shift_eV": 0.208, "weight_percent": 80}]}, "valence_edge": {"shift_eV": 0.0, "weight_kept_percent": 84, "on_the_dopant_percent": 1.6, "split_in_the_minority_spin_between": [{"shift_eV": -0.527, "weight_percent": 11}, {"shift_eV": 0.038, "weight_percent": 84}], "minority_spin_over_majority_eV": 0.075}, "gap_between_the_cell's_filled_and_empty_bands_at_the_k_points_run_eV": 0.581, "impurity_bands_in_the_gap": [{"spin": "majority", "mean_eV": 2.82, "range_eV": [2.65, 2.91], "filled_percent": 100, "on_the_dopant_percent": 35, "on_its_neighbours_percent": 54, "can_hold_electrons": 1}, {"spin": "minority", "mean_eV": 3.66, "range_eV": [3.49, 3.75], "filled_percent": 0, "on_the_dopant_percent": 36, "on_its_neighbours_percent": 53, "can_hold_electrons": 1}], "dopant's_own_levels": [{"shell": "s", "lies": "in the gap", "spin": "majority", "mean_eV": 2.82, "range_eV": [2.66, 2.91], "filled_percent": 100, "on_the_dopant_percent": 35}, {"shell": "s", "lies": "in the gap", "spin": "minority", "mean_eV": 3.66, "range_eV": [3.49, 3.75], "filled_percent": 0, "on_the_dopant_percent": 36}, {"shell": "p", "lies": "in the conduction band", "spin": "majority", "mean_eV": 6.23, "range_eV": [6.03, 6.42], "filled_percent": 0, "on_the_dopant_percent": 35}, {"shell": "p", "lies": "in the conduction band", "spin": "minority", "mean_eV": 6.5, "range_eV": [6.26, 6.71], "filled_percent": 0, "on_the_dopant_percent": 29}], "energies_looked_at_eV": [-1.0, 9.4]}, "LAK, a meta-GGA made for gaps and bonding": {"k_mesh": "6×6×6, shifted off Γ", "spin": "It was started with a moment, and the array's moments are all parallel. An edge's level is the two spins' mean.", "outcome": "It gives no free carriers.", "moment_bohr_magnetons": {"cell": 1.0, "in_the_dopant's_sphere": 0.25, "in_its_neighbours'": 0.6}, "undoped_gap_eV": 5.365, "conduction_edge": {"note": "It isn't well defined, since the dopant spreads its weight over levels that lie well apart.", "split_in_the_minority_spin_between": [{"shift_eV": -1.776, "weight_percent": 22}, {"shift_eV": 0.226, "weight_percent": 76}]}, "valence_edge": {"shift_eV": 0.006, "weight_kept_percent": 82, "on_the_dopant_percent": 1.9, "split_in_the_minority_spin_between": [{"shift_eV": -0.48, "weight_percent": 13}, {"shift_eV": 0.039, "weight_percent": 82}], "minority_spin_over_majority_eV": 0.067}, "gap_between_the_cell's_filled_and_empty_bands_at_the_k_points_run_eV": 0.769, "impurity_bands_in_the_gap": [{"spin": "majority", "mean_eV": 2.73, "range_eV": [2.56, 2.81], "filled_percent": 100, "on_the_dopant_percent": 35, "on_its_neighbours_percent": 54, "can_hold_electrons": 1}, {"spin": "minority", "mean_eV": 3.76, "range_eV": [3.58, 3.85], "filled_percent": 0, "on_the_dopant_percent": 36, "on_its_neighbours_percent": 52, "can_hold_electrons": 1}], "dopant's_own_levels": [{"shell": "s", "lies": "in the gap", "spin": "majority", "mean_eV": 2.73, "range_eV": [2.57, 2.81], "filled_percent": 100, "on_the_dopant_percent": 35}, {"shell": "s", "lies": "in the gap", "spin": "minority", "mean_eV": 3.76, "range_eV": [3.59, 3.85], "filled_percent": 0, "on_the_dopant_percent": 36}, {"shell": "p", "lies": "in the conduction band", "spin": "majority", "mean_eV": 5.86, "range_eV": [5.64, 6.06], "filled_percent": 0, "on_the_dopant_percent": 32}], "energies_looked_at_eV": [-1.2, 8.9]}, "agreement": "The methods agree on the number of free carriers."}, "run_times": ["PBEsol relaxation of a doped cell in VASP, 6 runs (72 atoms): 169 to 223 s each on 8 vCPUs (AMD EPYC, Intel Xeon).", "r²SCAN relaxation of a doped cell in VASP, 2 runs (72 atoms): 407 to 2,873 s each on 32 vCPUs (AMD EPYC).", "r²SCAN stress of the doped cell in VASP (72 atoms): 1,577 s on 32 vCPUs (Intel Xeon).", "r²SCAN stress of the undoped cell in VASP (72 atoms): 501 s on 32 vCPUs (AMD EPYC).", "r²SCAN bands of the doped cell in VASP (72 atoms): 1,425 s on 32 vCPUs (Intel Xeon).", "r²SCAN bands of the undoped cell in VASP (72 atoms): 429 s on 32 vCPUs (AMD EPYC).", "TASK bands of the doped cell in VASP (72 atoms): 1,343 s on 32 vCPUs (AMD EPYC).", "TASK bands of the undoped cell in VASP (72 atoms): 455 s on 32 vCPUs (Intel Xeon).", "LAK bands of the doped cell in VASP (72 atoms): 1,448 s on 32 vCPUs (AMD EPYC).", "LAK bands of the undoped cell in VASP (72 atoms): 453 s on 32 vCPUs (Intel Xeon).", "HSE06 bands of the doped cell in VASP (72 atoms): 2,607 s on 32 vCPUs (AMD EPYC).", "HSE06 bands of the undoped cell in VASP (72 atoms): 1,860 s on 32 vCPUs (AMD EPYC)."]}